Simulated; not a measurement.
{"molecule": "Ru(iPrCp)", "what": "The cross section and rate for the ionisation of (isopropylcyclopentadienyl)ruthenium by electrons, with its polarisability, in the gas", "formula": "C8H11Ru", "ligands": {"iPrCp": "isopropylcyclopentadienyl"}, "about": "Each species is calculated as one molecule in vacuum, in its lowest form found. Molecules are chosen to fill series, and some have never been made.", "series": ["The ions of M(iPrCp), in the gas", "The ions of RuX, in the gas"], "method": {"structure": "The lowest form found of the neutral, a doublet, from starts that the learned potential OrbMol-v2 proposed. It was relaxed in ωB97X-D3(BJ), in PySCF.", "cross_section": "The binary-encounter-Bethe (BEB) model of Kim and Rudd (Phys. Rev. A 50, 3954), a formula with no fitted constant, on the binding and kinetic energies of Hartree–Fock orbitals from PySCF 2.15.1. Those are in def2-TZVP. The level with the largest share (88%) of the orbital that ωB97X-D3(BJ)'s ion lacks is moved to ωB97M-V's vertical ionisation energy, as is any that lies above that, and the others keep Hartree–Fock's energies, which are often too deep. The rates depend strongly on those levels, so they're rougher than the peak. It's the total over all the ions that a collision gives, but leaves out excitation followed by autoionisation. Orbitals of like energies are listed together. Atoms beyond Ne have that basis uncontracted, and SBKJC core potentials, after Huo and Kim (Chem. Phys. Lett. 319, 576). Ionisation from those cores is left out.", "on_G₀W₀'s_levels": "The same sum, on ωB97X-D3(BJ)'s orbitals in that basis, with their binding energies from PySCF's G₀W₀ (density-fitted, by analytic continuation), and with no level moved. Each estimates a band of the photoelectron spectrum, without spin–orbit coupling, though beyond about 20 eV a real band often breaks up into satellites. Levels that DFT puts deeper than 40 eV only keep DFT's energies, and are marked so. A level's make-up is Löwdin's, in the free atoms' orbitals. Each spin has levels of its own, which only roughly stand for the ion's multiplets.", "dipole_and_polarisability": "ωB97M-V without its VV10 term, in PySCF, with all electrons in x2c-TZVPPall and diffuse functions. The polarisability is the electronic part alone, from the dipole in small static fields."}, "checks_against_measurements": ["On 1 measured peak cross section of a transition metal's compound, BEB on Hartree–Fock's levels is off by 0.30 Å² (2.0%), but that is too few to judge. BEB on G₀W₀'s levels is off by 9.7%.", "The rates, and the cross sections away from the peak, aren't checked.", "On 23 measured first photoelectron bands of transition metals' compounds (mostly closed shells), G₀W₀ is off by a mean of 0.25 eV (2.6%) and at most 0.7 eV, which passes the limit of 5% that was set beforehand. Their deeper levels aren't checked.", "On 16 measured polarisabilities (of hydrides, halides, three metallocenes and OsO4), ωB97M-V is off by a mean of 0.31 Å³ (3.6%), which passes the limit of 6% that was set beforehand, as do its trends. It had no case like this one, so this counts as unchecked."], "vertical_ionisation_energy_eV": {"ωB97M-V": 5.52, "PBE0-D3(BJ)": 5.54, "r²SCAN-D4": 5.54, "B2GP-PLYP-D3(BJ)": 5.4}, "Hartree–Fock_orbitals_[binding_eV,kinetic_eV,electrons]": [[6.4, 41.6, 1, "moved to the ionisation energy"], [8.1, 50.9, 1], [8.4, 45.4, 1], [8.4, 60.6, 1], [9.0, 35.1, 1], [9.0, 61.8, 1], [9.3, 63.3, 1], [9.8, 46.2, 1], [9.8, 64.0, 1], [10.0, 54.9, 1], [11.2, 51.0, 1], [12.5, 34.7, 3], [12.7, 37.3, 1], [12.8, 33.1, 2], [13.5, 29.8, 2], [14.1, 34.1, 3], [14.3, 33.8, 1], [14.5, 27.3, 2], [15.0, 32.9, 1], [15.3, 33.8, 1], [15.4, 28.2, 2], [15.7, 29.2, 2], [16.5, 27.0, 2], [18.2, 30.5, 2], [19.3, 31.9, 2], [19.9, 34.6, 2], [21.9, 35.8, 2], [25.1, 34.9, 2], [25.6, 40.8, 3], [26.0, 41.2, 1], [29.0, 36.0, 2], [31.3, 38.8, 2], [56.3, 59.6, 1], [57.9, 59.4, 3], [59.4, 59.3, 2], [85.3, 36.9, 2], [305.3, 435.9, 16]], "BEB_cross_section_Å²": {"8 eV": 0.546, "10 eV": 1.49, "12 eV": 2.92, "15 eV": 5.55, "20 eV": 10.8, "30 eV": 18.3, "50 eV": 24.5, "70 eV": 25.7, "100 eV": 24.9, "200 eV": 19.8, "500 eV": 11.6, "1000 eV": 7.05}, "its_peak": {"eV": 72, "Å²": 25.7}, "BEB_rate_coefficient_for_Maxwellian_electrons_m³_per_s": {"kT = 2 eV": {"value": 2e-15, "with_the_methods'_highest_and_lowest_ionisation_energies": [2e-15, 2.1e-15]}, "kT = 3 eV": {"value": 9.8e-15, "with_the_methods'_highest_and_lowest_ionisation_energies": [9.8e-15, 1e-14]}, "kT = 5 eV": {"value": 4.6e-14, "with_the_methods'_highest_and_lowest_ionisation_energies": [4.6e-14, 4.6e-14]}, "kT = 10 eV": {"value": 2e-13, "with_the_methods'_highest_and_lowest_ionisation_energies": [2e-13, 2e-13]}}, "on_G₀W₀'s_levels": {"G₀W₀_levels_[binding_eV,kinetic_eV,electrons,make-up]": [[5.4, 48.0, 1, "48% C 2p, 46% Ru 4d"], [6.6, 59.5, 2, "88% Ru 4d"], [7.0, 60.2, 2, "88% Ru 4d"], [7.1, 62.3, 1, "90% Ru 4d"], [7.4, 63.0, 1, "90% Ru 4d"], [9.1, 39.2, 2, "75% C 2p, 21% Ru 4d"], [9.2, 42.3, 1, "69% C 2p, 26% Ru 4d"], [9.6, 45.0, 1, "58% C 2p, 37% Ru 4d"], [11.6, 34.1, 2, "62% C 2p, 34% H 1s"], [11.7, 38.2, 2, "76% C 2p"], [12.0, 33.4, 2, "74% C 2p, 21% H 1s"], [12.5, 30.8, 2, "77% C 2p"], [12.8, 34.1, 2, "76% C 2p"], [13.1, 34.3, 2, "72% C 2p, 23% H 1s"], [13.6, 27.8, 2, "62% C 2p, 34% H 1s"], [13.8, 34.2, 2, "66% C 2p, 26% H 1s"], [14.3, 28.5, 2, "74% C 2p, 20% H 1s"], [14.6, 30.3, 2, "66% C 2p, 26% H 1s"], [15.3, 27.7, 2, "66% C 2p, 26% H 1s"], [16.5, 31.9, 2, "61% C 2p, 21% H 1s"], [17.3, 31.5, 2, "51% C 2p, 26% H 1s"], [17.7, 35.2, 2, "51% C 2p, 23% C 2s"], [19.4, 36.6, 2, "38% C 2p, 33% C 2s"], [22.1, 41.8, 4, "53% C 2s, 30% C 2p"], [22.2, 35.9, 2, "48% C 2s, 33% H 1s"], [25.0, 36.7, 2, "60% C 2s, 20% C 2p"], [26.4, 39.5, 2, "64% C 2s, 21% C 2p"], [50.7, 60.0, 3, "99% Ru 4p", "DFT's"], [51.6, 59.6, 3, "98% Ru 4p", "DFT's"], [74.6, 37.2, 2, "96% Ru 4s", "DFT's"], [279.4, 435.5, 16, "99% C 1s", "DFT's"]], "BEB_cross_section_Å²": {"8 eV": 1.16, "10 eV": 2.89, "12 eV": 4.79, "15 eV": 8.51, "20 eV": 14.9, "30 eV": 23.4, "50 eV": 29.8, "70 eV": 30.8, "100 eV": 29.5, "200 eV": 23.1, "500 eV": 13.4, "1000 eV": 8.1}, "its_peak": {"eV": 68, "Å²": 30.8}, "BEB_rate_coefficient_for_Maxwellian_electrons_m³_per_s": {"kT = 2 eV": 3.4e-15, "kT = 3 eV": 1.6e-14, "kT = 5 eV": 6.6e-14, "kT = 10 eV": 2.6e-13}, "agreement": "Its first level, at 5.44 eV, is 1% below ωB97M-V's vertical ionisation energy without its spin–orbit shift. Its peak is 20% above that on Hartree–Fock's levels, and its rate at kT = 3 eV is 59% above theirs."}, "in_ωB97M-V": {"dipole_moment_D": 1.48, "mean_polarisability_Å³": 19.1}, "atoms_in_ωB97X-D3(BJ)_Å": "Ru 0.000 0.000 0.000; C -0.643 2.061 -0.016; C -1.668 1.157 0.480; C -3.051 0.991 -0.104; C -3.937 2.188 0.263; C -3.004 0.772 -1.619; C -1.209 0.566 1.714; C 0.152 0.964 1.876; C 0.492 1.911 0.825; H -0.729 2.725 -0.876; H -3.485 0.087 0.357; H -3.539 3.116 -0.179; H -3.978 2.328 1.355; H -4.966 2.049 -0.106; H -2.381 -0.103 -1.873; H -4.013 0.601 -2.026; H -2.578 1.648 -2.135; H -1.790 -0.078 2.373; H 0.813 0.671 2.693; H 1.443 2.435 0.728", "run_times": ["ωB97X-D3(BJ) relaxations of a neutral species, with its vibrations, and its single points in four functionals and with spin–orbit coupling, and its ions at that structure, its Hartree–Fock orbitals and its dipole in small fields, in PySCF (20 atoms): 3,530 s on 8 vCPUs (AMD EPYC).", "ωB97X-D3(BJ) single points of a neutral and its cation, with the neutral's Hartree–Fock orbitals and G0W0 levels, in PySCF (20 atoms): 326 s on 8 vCPUs (Intel Xeon)."]}